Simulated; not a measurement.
{"formula": "In2O(PO4)", "space_group": "P-1", "property": "point defect", "of": {"defect": "N on O's site", "site": ["O", "2i", 0.2085, 0.1752, 0.7112]}, "method": {"name": "HSE06 supercell at one k-point, with the atoms held where r²SCAN left them after a search in PBEsol, and corrected for its size", "program": "VASP 6.6.1, with our DFT code for the band gap and the permittivities, and pydefect 0.10.1 for the correction", "known_error": "Only two deep acceptors' levels were checked, which were 0.06 and 0.13 eV deeper than measured; it binds localised holes less deeply than our study in r²SCAN, by up to 2 eV in the widest gaps."}, "notes": ["Charges from +1 to −1 were calculated, in a supercell of 80 atoms whose images lie 10.5 Å apart. There, at one mean-value k-point, away from Γ, VASP relaxed eleven defect structures with PBEsol, and then, with r²SCAN, the best at each charge that the defect held. A relaxation stops, often at its first step in the second functional, once it is predicted to gain under 4 meV more in the first or 8 meV in the second, and that gain is counted. One that runs out of steps may have up to 50 meV left. The size correction (after Kumagai and Oba) uses a static permittivity of 11.3 to 13.2 by axis. Of three sites it is on the one that is lowest at a charge of −1, by 0.14 and 0.48 eV in PBEsol. Its other charges were started only there, and on another site its levels may differ. Of the five sites that O has, only three were calculated.", "Only the nearest neighbours are listed, so longer bonds may be left out.", "The remaining notes are on the crystal's structure and ground state.", "The gap in r²SCAN is typically 20 to 30% too narrow, by our tests."], "caution": "Some of these results are doubtful; see the notes after them.", "values": {"host_band_gap_eV": 3.35, "stable_charges": [1, -1], "further_charges_may_be_stable": true, "transition_levels": [{"charges": "+1/-1", "above_valence_band_eV": 1.16, "below_conduction_band_eV": 2.18}]}, "structure": {"cell": {"a": 5.259, "b": 6.368, "c": 6.832, "alpha": 107.64, "beta": 109.26, "gamma": 95.76}, "sites": [["In", "2i", 0.0693, 0.2878, 0.0127], ["In", "2i", 0.3332, 0.8689, 0.7297], ["P", "2i", 0.334, 0.3195, 0.6042], ["O", "2i", 0.1014, 0.3064, 0.3896], ["O", "2i", 0.2085, 0.1752, 0.7112], ["O", "2i", 0.2559, 0.9865, 0.0359], ["O", "2i", 0.4216, 0.7674, 0.4375], ["O", "2i", 0.4434, 0.5639, 0.7749]], "relaxed_in": "r²SCAN", "starting_structure": "a measured one from the Crystallography Open Database"}, "ground_state": {"method": "r²SCAN", "program": "our DFT code", "energy_above_hull_meV_per_atom": 0, "magnetic_order": "none"}, "notes_on_the_results": {"notes": ["VASP then ran HSE06 on four of the defect's structures and on the perfect cell, with the atoms held. Those are the states that were stable in r²SCAN or might become so, and the hybrid hasn't tested any other charge. The valence-band top is the perfect cell's highest level, moved by r²SCAN's step from its k-point to the true top, and the gap of 3.3 eV is HSE06's by our DFT code.", "As the Fermi level rises through the gap, the defect's charge goes from +1 to −1. (+1/−1) lies 1.16 eV above the valence-band top and 2.18 eV below the conduction-band bottom. It takes more than one electron at once, but there the charge 0 lies 0.05 eV higher, so near that a negative U isn't shown.", "Counting from the valence-band top, the study from r²SCAN's energies, in the same gap, has (+1/0) unsettled at 0.79 eV; (0/−1) at 1.46 eV. That study's energy at a charge of 0 isn't plain r²SCAN's, whose self-interaction tends to spread a carrier. The trapped hole's energy is taken from its orbital, as calculated in the same structure without that carrier.", "At a charge of −1, it has 1 P at 1.58 Å, where O had 1 P at 1.55 Å. At a charge of +1, it has 1 P at 1.59 Å, where O had 1 P at 1.55 Å.", "With self-interaction taken out, the study in r²SCAN traps a hole 1.46 eV from the valence-band top, at a charge of 0. Methods can differ by half an eV or more on such a carrier, even on one structure.", "HSE06 often makes so wide a gap too narrow, by a few tenths of an eV or, in the widest, by over 2 eV, so levels may lie further from one edge or both than is given, and one just inside the true gap may be missed."]}, "run_times": {"this_property": ["Our DFT code, r²SCAN single point (16 atoms, 48 k-points): 12 s on 4 vCPUs (AMD EPYC).", "Our DFT code, HSE06 single point with band energies (16 atoms, 48 k-points, bands at 2 k-points): 2.2 min on 16 vCPUs (AMD EPYC).", "Our DFT code, r²SCAN single point with band energies (16 atoms, 120 k-points, bands at 4 k-points): 8 s on 16 vCPUs (AMD EPYC).", "Our DFT code, r²SCAN DFPT Γ-point phonons, permittivity and Born charges with their ground state (16 atoms, 80 k-points, further k-points of its own for the field's response): 50 s on 16 vCPUs (AMD EPYC).", "pydefect, finite-size charge corrections, 27 runs: 2 to 5 s each on 4 vCPUs, summing to 84 s.", "Its runs, timed or not, include those on the perfect crystal, and the semilocal search for the defect's structures."]}}